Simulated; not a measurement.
{"series": "The ions of MMe3(NMe2), in the gas", "what_changes": "the central atom, M", "about": "These values are gathered from the members' own records, and the series may have further members that aren't given here. A pair of members is compared in the methods that have both. The methods disagree on it if two put it in opposite orders, each by more than any stated margin, and it's otherwise too close to tell if one is within that margin. Signs are counted likewise. A percentage is null where the mean size is within the margin. Agreement between methods doesn't show that they're right.", "quantities": [{"quantity": "the vertical ionisation energy, in eV", "methods_and_checks": ["Single points in PySCF, in a triple-zeta basis with diffuse functions (quadruple zeta for CCSD(T)), on ωB97X-D3(BJ) structures, with a shared spin–orbit shift and, unless the value is vertical, zero-point energy. A member may never have been made. The check that follows covers only the members that are marked as within it. On 58 measured vertical ionisation energies of main-group molecules (all closed-shell, and mostly halides, hydrides and organics), ωB97M-V is off by a mean of 0.14 eV (1.3%), which passes the limit of 3% that was set beforehand, as do its trends."], "members": [{"member": "SiMe3(NMe2)", "ωB97M-V": 8.06, "PBE0-D3(BJ)": 7.85, "r²SCAN-D4": 7.72, "B2GP-PLYP-D3(BJ)": 8.05, "CCSD(T)": 8.16}, {"member": "GeMe3(NMe2)", "ωB97M-V": 7.85, "PBE0-D3(BJ)": 7.66, "r²SCAN-D4": 7.55, "B2GP-PLYP-D3(BJ)": 7.84, "CCSD(T)": 7.93}, {"member": "SnMe3(NMe2)", "ωB97M-V": 7.62, "PBE0-D3(BJ)": 7.42, "r²SCAN-D4": 7.32, "B2GP-PLYP-D3(BJ)": 7.6, "CCSD(T)": 7.7}], "agreement": {"margin": 0.05, "all methods": {"on_each_member's_sign": {"agree": 3, "disagree": 0}, "on_each_pair's_order": {"agree": 3, "disagree": 0}}, "PBE0-D3(BJ) against ωB97M-V": {"on_each_member's_sign": {"agree": 3, "disagree": 0}, "on_each_pair's_order": {"agree": 3, "disagree": 0}, "mean_difference": -0.2, "mean_absolute_difference_as_percent_of_the_mean_size": 2.5, "mean_absolute_difference_in_changes_between_members_as_percent_of_their_mean_size": 4.5}, "r²SCAN-D4 against ωB97M-V": {"on_each_member's_sign": {"agree": 3, "disagree": 0}, "on_each_pair's_order": {"agree": 3, "disagree": 0}, "mean_difference": -0.313, "mean_absolute_difference_as_percent_of_the_mean_size": 4.0, "mean_absolute_difference_in_changes_between_members_as_percent_of_their_mean_size": 9.1}, "B2GP-PLYP-D3(BJ) against ωB97M-V": {"on_each_member's_sign": {"agree": 3, "disagree": 0}, "on_each_pair's_order": {"agree": 3, "disagree": 0}, "mean_difference": -0.0133, "mean_absolute_difference_as_percent_of_the_mean_size": 0.2, "mean_absolute_difference_in_changes_between_members_as_percent_of_their_mean_size": 2.3}, "CCSD(T) against ωB97M-V": {"on_each_member's_sign": {"agree": 3, "disagree": 0}, "on_each_pair's_order": {"agree": 3, "disagree": 0}, "mean_difference": 0.0867, "mean_absolute_difference_as_percent_of_the_mean_size": 1.1, "mean_absolute_difference_in_changes_between_members_as_percent_of_their_mean_size": 4.5}}}, {"quantity": "the adiabatic ionisation energy, in eV", "methods_and_checks": ["Single points in PySCF, in a triple-zeta basis with diffuse functions (quadruple zeta for CCSD(T)), on ωB97X-D3(BJ) structures, with a shared spin–orbit shift and, unless the value is vertical, zero-point energy. A member may never have been made. Each ion has the lowest form that any start reached. Other isomers weren't searched for, and may lie lower. The check that follows covers only the members that are marked as within it. On 34 measured adiabatic ionisation energies of main-group molecules (mostly small hydrides, halides and alkyls, and none of Ga, In, Sn or Zn), ωB97M-V is off by a mean of 0.16 eV (1.6%), which passes the limit of 3% that was set beforehand, as do its trends."], "members": [{"member": "SiMe3(NMe2)", "ωB97M-V": 7.52, "PBE0-D3(BJ)": 7.34, "r²SCAN-D4": 7.24, "B2GP-PLYP-D3(BJ)": 7.51, "CCSD(T)": 7.63}, {"member": "GeMe3(NMe2)", "ωB97M-V": 7.22, "PBE0-D3(BJ)": 7.05, "r²SCAN-D4": 6.97, "B2GP-PLYP-D3(BJ)": 7.21, "CCSD(T)": 7.34}, {"member": "SnMe3(NMe2)", "ωB97M-V": 6.99, "PBE0-D3(BJ)": 6.83, "r²SCAN-D4": 6.75, "B2GP-PLYP-D3(BJ)": 6.98, "CCSD(T)": 7.1}], "agreement": {"margin": 0.05, "all methods": {"on_each_member's_sign": {"agree": 3, "disagree": 0}, "on_each_pair's_order": {"agree": 3, "disagree": 0}}, "PBE0-D3(BJ) against ωB97M-V": {"on_each_member's_sign": {"agree": 3, "disagree": 0}, "on_each_pair's_order": {"agree": 3, "disagree": 0}, "mean_difference": -0.17, "mean_absolute_difference_as_percent_of_the_mean_size": 2.3, "mean_absolute_difference_in_changes_between_members_as_percent_of_their_mean_size": 3.8}, "r²SCAN-D4 against ωB97M-V": {"on_each_member's_sign": {"agree": 3, "disagree": 0}, "on_each_pair's_order": {"agree": 3, "disagree": 0}, "mean_difference": -0.257, "mean_absolute_difference_as_percent_of_the_mean_size": 3.5, "mean_absolute_difference_in_changes_between_members_as_percent_of_their_mean_size": 7.5}, "B2GP-PLYP-D3(BJ) against ωB97M-V": {"on_each_member's_sign": {"agree": 3, "disagree": 0}, "on_each_pair's_order": {"agree": 3, "disagree": 0}, "mean_difference": -0.01, "mean_absolute_difference_as_percent_of_the_mean_size": 0.1, "mean_absolute_difference_in_changes_between_members_as_percent_of_their_mean_size": 0.0}, "CCSD(T) against ωB97M-V": {"on_each_member's_sign": {"agree": 3, "disagree": 0}, "on_each_pair's_order": {"agree": 3, "disagree": 0}, "mean_difference": 0.113, "mean_absolute_difference_as_percent_of_the_mean_size": 1.6, "mean_absolute_difference_in_changes_between_members_as_percent_of_their_mean_size": 1.9}}}, {"quantity": "the peak of the total cross section for ionisation by electrons, in Å²", "methods_and_checks": ["The binary-encounter-Bethe (BEB) model, on PySCF's Hartree–Fock orbitals with its threshold moved to DFT's ionisation energy, or on G₀W₀'s levels from ωB97X-D3(BJ). Both have core potentials beyond Ne. On 13 measured peak cross sections of main-group molecules (etchants, CO2 and halides of Si, Ga, Ge and Sn), BEB on Hartree–Fock's levels is off by a mean of 1.54 Å² (20.6%), and it misses the limits that were set beforehand (20% in values, 50% in their differences, and 85% of those with the right sign). On those 13, BEB on G₀W₀'s levels is off by 22.7%, and misses the limits too. On 7 more (alcohols, oxides of nitrogen and C2H2), which are too few to judge, the two are off by 12.5% and 20.6%, or 16.1% and 19.5% with a rough value for SiMe4."], "members": [{"member": "SiMe3(NMe2)", "BEB on Hartree–Fock's levels": 19.7, "BEB on G₀W₀'s levels": 21.8}, {"member": "GeMe3(NMe2)", "BEB on Hartree–Fock's levels": 20.0, "BEB on G₀W₀'s levels": 22.2}, {"member": "SnMe3(NMe2)", "BEB on Hartree–Fock's levels": 20.8, "BEB on G₀W₀'s levels": 22.9}], "agreement": {"BEB on G₀W₀'s levels against BEB on Hartree–Fock's levels": {"on_each_member's_sign": {"agree": 3, "disagree": 0}, "on_each_pair's_order": {"agree": 3, "disagree": 0}, "mean_difference": 2.13, "mean_absolute_difference_as_percent_of_the_mean_size": 10.6, "mean_absolute_difference_in_changes_between_members_as_percent_of_their_mean_size": 9.1}}}, {"quantity": "the mean static electronic polarisability, in Å³", "methods_and_checks": ["ωB97M-V without its VV10 term, in PySCF, with all electrons in x2c-TZVPPall and diffuse functions. The polarisability is the electronic part alone, from the dipole in small static fields. The check that follows covers only the members that are marked as within it. On 16 measured polarisabilities (of hydrides, halides, three metallocenes and OsO4), ωB97M-V is off by a mean of 0.31 Å³ (3.6%), which passes the limit of 6% that was set beforehand, as do its trends."], "members": [{"member": "SiMe3(NMe2)", "ωB97M-V": 14.6}, {"member": "GeMe3(NMe2)", "ωB97M-V": 15.4}, {"member": "SnMe3(NMe2)", "ωB97M-V": 16.8}]}]}